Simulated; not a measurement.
{"formula": "Hf2FeSi2", "space_group": "P4/mbm", "property": "magnetic ground state among collinear orders", "method": {"name": "r²SCAN", "program": "dft", "known_error": "On metals of V to Ni other than oxides and halides in our tests, it told rightly whether a magnet has a net moment or is an antiferromagnet in 82 of 96, made strong magnets' net moments 14% too large on average, and gave moments to 13 of 22 that have no magnetic order. Its competing phases and elements may have used any of our builds. Put on one zero, their energies agreed within 0.13 meV per atom in nine of ten, but about one magnetic run in fifty ended in another state."}, "notes": ["The moments are spins alone, and a site's is that within a sphere whose radius is about 0.4 of its atom's shortest bond.", "The values with spin–orbit coupling rest on a further run, with no atom moved and the spins started along c. All the others leave it out.", "r²SCAN puts the magnetic metals Cr, Fe and Co too low in energy beside many of their compounds, so one that has been made can seem unstable, most of all where that element is among its competing phases.", "Plain r²SCAN's moments in the antiferromagnetic metals that we tested were about right where the measured ones are large, but 1 to 2 μB too high where those are about 2 μB or less. Plain r²SCAN also gives moments, small or large, to many metals that have no magnetic order."], "caution": "Some of these results are doubtful; see the notes after them.", "values": {"magnetic_order": "antiferromagnetic", "kind_of_order_is_decided_in_this_method": true, "net_moment_μB_per_formula_unit": 0.0, "site_moments_μB": {"Fe": [2.33, -2.33]}, "with_spin_orbit": {"sizes_of_spin_moments_μB": {"Fe": 2.32}}, "without_it_on_the_same_k_points": {"sizes_of_spin_moments_μB": {"Fe": 2.32}}, "list_of_orders": [{"order": "the ground state's order (spins opposed in none of the Fe–Fe pairs at 3.91 Å, all at 4.50 Å and none at 6.37 Å)", "energy_meV_per_magnetic_atom": -38}, {"order": "spins opposed in all of the Fe–Fe pairs at 3.91 Å, none at 4.50 Å and none at 6.37 Å", "energy_meV_per_magnetic_atom": -18.9}, {"order": "spins opposed in none of the Fe–Fe pairs at 3.91 Å, half at 4.50 Å and half at 6.37 Å", "energy_meV_per_magnetic_atom": -2.4}, {"order": "parallel spins", "energy_meV_per_magnetic_atom": 0}]}, "structure": {"cell": {"a": 6.349, "c": 3.93}, "sites": [["Hf", "4g", 0.1741, 0.6741, 0], ["Fe", "2b", 0, 0, 0.5], ["Si", "4h", 0.3686, 0.8686, 0.5]], "relaxed_in": "r²SCAN", "starting_structure": "a calculated one from the Alexandria database"}, "ground_state": {"method": "r²SCAN", "program": "dft", "energy_above_hull_meV_per_atom": 49}, "notes_on_the_results": {"notes": ["By their coarse meshes of k-points, the list's energies can be several meV off.", "Another structure of this formula, one from Alexandria in space group C2/m, lies 41 meV per atom below the crystal.", "Spins are parallel out to 3.93 Å, and opposed in all of the Fe–Fe pairs at 4.49 Å and in all at 5.97 Å. The spins form alternating (100) layers, 3.2 Å apart.", "This is the lowest state found from 14 collinear starts. The list's distances and energies, per Fe, are from rougher runs with fewer k-points, on the structure relaxed from parallel spins. With the two compared states relaxed and with the full k-points, this state lies 45 meV per Fe below parallel spins. The list leaves out further states, from +2.7 up."]}}